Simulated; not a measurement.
{"formula": "Ba3In2GeSi", "space_group": "Imm2", "property": "band gap", "method": {"name": "HSE06, without phonons or spin–orbit coupling", "program": "dft", "known_error": "In our tests HSE06 closed several narrow gaps, of up to 0.3 eV, and an optical one of 0.75 eV. A zero can also be false where the real crystal has a lower symmetry."}, "values": {"band_gap_eV": 0.0, "band_gap_with_spin_orbit_eV": null}, "structure": {"cell": {"a": 4.492, "b": 5.172, "c": 20.706}, "sites": [["Ba", "2a", 0, 0, 0], ["Ba", "2a", 0, 0, 0.3715], ["Ba", "2b", 0, 0.5, 0.685], ["In", "2b", 0, 0.5, 0.1172], ["In", "2b", 0, 0.5, 0.2528], ["Ge", "2a", 0, 0, 0.8282], ["Si", "2a", 0, 0, 0.545]], "relaxed_in": "r²SCAN", "starting_structure": "a calculated one from the Open Quantum Materials Database"}, "ground_state": {"method": "r²SCAN", "program": "dft", "energy_above_hull_meV_per_atom": 47, "band_gap_eV": 0.0, "magnetic_order": "none"}, "notes_on_the_results": {"notes": ["HSE06 with spin–orbit coupling wasn't run, since so plain a metal would have no gap with it either."]}, "run_times": {"this_property": ["HSE06 single point with band energies (7 atoms, 64 k-points, bands at 6 k-points): 30 s on 16 vCPUs (AMD EPYC)."]}}